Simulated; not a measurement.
{"formula": "C10H6B2N4F4", "space_group": "C2/m", "property": "Bader charges", "method": {"name": "r²SCAN+rVV10, with Bader's analysis of an all-electron density by linearised augmented plane waves (LAPW), on the structure that was relaxed by PAW", "program": "dft", "known_error": "We give no figure for the error by LAPW, which is used since the crystal has a C–C bond under 1.3 Å. How the electrons of a short C–C bond, triple or double, are divided between its two carbons is sensitive to the method and the basis, so those carbons' own charges are less sure than an element's mean."}, "notes": ["Sites are numbered by element in the order of the structure's list, and are given only where an element's atoms differ by 0.05 e or more.", "A Bader charge is not an oxidation state: in a salt it's usually smaller, and in an alloy it also counts how the atoms share the space.", "Our own script averages the atoms' charges, and gives any maximum of the density on a bond between two like atoms of a non-metal or metalloid to those atoms.", "The remaining notes are on the crystal's structure and ground state.", "In a crystal of molecules, the gap in r²SCAN+rVV10 was typically 35 to 45% narrower than by G₀W₀ in our tests."], "values": {"mean_charges_e": {"C": 0.18, "H": 0.16, "B": 2.45, "N": -1.05, "F": -0.86}, "charges_of_unlike_sites_e": {"C1": 0.06, "C2": -0.36, "C3": 0.1, "C4": 0.54}, "mean_basin_volumes_Å3": {"C": 11.9, "H": 5.7, "B": 1.2, "N": 10.7, "F": 16.1}}, "structure": {"cell": {"a": 10.778, "b": 9.413, "c": 5.331, "beta": 103.02}, "sites": [["C", "4i", 0.1397, 0, 0.7063], ["C", "4i", 0.2114, 0, 0.5624], ["C", "4i", 0.2952, 0, 0.3944], ["C", "8j", 0.1533, 0.3824, 0.7062], ["H", "4i", 0.0739, 0, 0.8284], ["H", "8j", 0.1666, 0.2704, 0.6791], ["B", "4g", 0, 0.3304, 0], ["N", "8j", 0.0768, 0.428, 0.8541], ["F", "8j", 0.0825, 0.246, 0.1736]], "relaxed_in": "r²SCAN+rVV10", "starting_structure": "a measured one from the Crystallography Open Database"}, "ground_state": {"method": "r²SCAN+rVV10", "program": "dft", "energy_above_hull_meV_per_atom": 389, "magnetic_order": "none"}, "notes_on_the_results": {"notes": ["The remaining notes are on the crystal's structure and ground state.", "Its volume ends 6% smaller than in the measured structure from which it began. The calculation leaves out thermal and zero-point expansion."]}, "run_times": {"this_property": ["r²SCAN+rVV10 all-electron LAPW single point with Bader charges (26 atoms, 144 k-points): 3.4 min on 16 vCPUs (Intel Xeon)."]}}